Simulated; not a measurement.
{"title": "Selective deposition: binding and first reactions of butanal on TiN(111), with a full layer of O in the places of the next N, and H on one O in three", "notation": "A star marks what is bound to the surface. ·H marks a molecule or ligand that has taken up a hydrogen.", "series": [{"series": "Selective deposition: butanal on each surface", "what_changes": "the surface"}, {"series": "Selective deposition: each inhibitor on TiN(111), with a full layer of O in the places of the next N, and H on one O in three", "what_changes": "the inhibitor"}], "method": {"slab": "The slab was cut from the bulk crystal, with 7 atomic layers, of which 4 are Ti. The lowest 3 are held at the bulk's places. A held layer of O covers its back. For this record DFT relaxed all but the 48 held atoms of the slab's 112 (Ti₄₈N₃₆H₄O₂₄), in a periodic cell of 10.35 by 10.35 Å at 120° (0.93 nm²) that is 30 Å high.", "dft": "Plane-wave PAW DFT, with a cutoff of 540 eV (around which the plane waves fade out), a 3×3 mesh of k-points shifted from Γ by 0.5 and 0.5 of a step, Gaussian smearing of 0.2 eV and a dipole correction. Each gas is one molecule in a box, at the same cutoff. Structures were converged on r²SCAN+rVV10's own forces, to 0.03 eV/Å unless a doubt says otherwise, by our optimiser, in which a learned potential only chooses the next point. Each energy is then a single point with a search for lower electronic states, magnetic ones included. The values in optB88-vdW, rev-vdW-DF2 and RPBE are such single points on r²SCAN+rVV10's structures, and not those methods' own minima or saddles. RPBE has no dispersion term, so can put a state that dispersion binds, as it does a large adsorbed molecule, far too high.", "search_for_poses": "Poses of the whole molecule were proposed by the learned potential PET-MAD-S 1.6.0 and another learned potential, from 240 starts and by brief heating. DFT relaxed 6 of the lowest. The bound state is the lowest that stayed whole, of those and of the reactions' own starts, and a lower one may exist.", "search_for_reactions": "The sorts of reaction were chosen by rule, from the molecule's groups and the face's sites. Each was searched with the potential PET-MAD (PET-MAD-S 1.6, learned from r²SCAN without spin), with D3(BJ) added, from many docked starts at a few sites of each kind and from the lowest poses, by climbing from half-made bonds and by driving them. DFT followed the likeliest paths of the likeliest sorts, going by their tops and by how firmly their products are held. A product is its own path's, and a lower one may lie at another site. A saddle has a negative curvature in DFT, and was followed down on both sides. No barrier was searched for between the gas, the bound state and a path's own start. A lower path, or another reaction altogether, may exist.", "warnings": "The optimiser's points go through the program's interface for dynamics, which can warn of a trajectory's energy whenever the search jumps to an unrelated structure. A real change of electronic state at a given structure shows against its single point, and is then listed as a doubt.", "states": "All of these are r²SCAN+rVV10's, unless a key names another method. An atom's number is its place in the cell, and a bonded neighbour is any atom within about 1.3 times the sum of the covalent radii, which at a saddle can be a mere contact. Energies count from the surface before the step, with any arriving gas far away. An imaginary wavenumber is from DFT's curvature along a direction that the optimiser's model gave, so its size is a lower limit. Atoms' moments are Hirshfeld's. Where a molecule has no bound empty level, its LUMO is a state of its box. The dipole is the whole cell's, and is positive where its positive end is on top. Lists of vibrations hold the other atoms still, and so can give a smaller imaginary one. Positions are those of the molecule and the atoms that hold it, with the vacuum along +z."}, "known_errors": ["This method's transition states missed our check against measurements: r²SCAN+rVV10 put 18 of 19, mostly of small molecules on silicon and metals, lower against the gas than experiments do, and was off by 0.38 eV on average (76% of their mean size, or 3.7 decades in a rate at 250 °C), and rev-vdW-DF2 by 0.30 eV (59%). A second check judged r²SCAN+rVV10's mean errors by pass marks that we fixed beforehand. Its measurements are mostly of small molecules, and its desorptions mostly of weakly bound ones, near 200 K. The 55 free-energy barriers to desorption from metals were 22% off, mostly too high, which passes, but is no better than guessing one value for all (rev-vdW-DF2 was 30% off, mostly too low, and misses). Without Au and Ag r²SCAN+rVV10's error is 32%, which would miss. The 31 on bare oxides and graphite were 18% off, which passes (rev-vdW-DF2 was 29% off, and misses). The 20 prefactors of desorption were 1.5 decades off, mostly too high, which only just passes, but is no better than guessing one value for all. The 16 free-energy barriers to a first reaction on metals were 26% off, mostly too low, which misses (rev-vdW-DF2 was 26% off, mostly too low, and misses). The 14 free-energy barriers to a layer's decomposition on metals were 51% off, mostly too high, which misses, and is no better than guessing one value for all (rev-vdW-DF2 was 50% off, and misses). The worst was four times too high, in a perfect layer that left its fragments no free site, and 3 more layers gave no value. The 10 chances that a precursor reacts at a collision were 4.2 decades off, too high in 8, which misses, and is no better than guessing one value for all (rev-vdW-DF2 was 4.0 decades off, too high in 8, and misses). About half of those references are our estimates from the dose that saturates a face, whereas the calculation is for its best site. The 12 chances that H₂ or CH₄ reacts at a collision with a metal were 1.6 decades off, too high in 12, which passes (rev-vdW-DF2 was 1.0 decades off, too high in 10, and passes). The 43 full layers' densities were 27% off, which misses. On metals the outcome was right for 42 of 43 molecules that react on heating, and 18 of 27 that leave whole, which misses. Another 5 of its slowest cases hadn't ended. No rate was checked for a precursor of Mo, Ru or Hf, on a native oxide, or for any precursor on a layer.", "In r²SCAN+rVV10, 39 bound states moved by 0.02 eV on average (1% of the binding), and by 0.2 eV at most. The tops of 34 fastest reactions moved by 0.11 eV (11% of the barrier): four were lower by 0.1 to 0.5 eV, and three were higher, the worst by 0.8 and 1.2 eV. Once a slower reaction's top fell by 0.5 eV, which made it the fastest. Both searches share their potentials and their rules for sites, so they can miss the same path.", "Outside the rates, energies are electronic ones, extrapolated to no smearing, with no zero-point, thermal or entropy terms and no spin–orbit coupling. They hold for this slab and coverage, and the slab's size wasn't varied for this case.", "The face is one ideal slab, without steps, defects or impurities other than any that its description names, and it carries one such molecule in each cell.", "These are calculated steps on ideal slabs, and no forecast of whether or where a film grows, even where the methods agree. A rule that we built on such steps called 22 of 50 published cases of selective deposition rightly (44%), where always saying “no selectivity” gets 25.", "Our oxidised TiN ends in a closed, ordered layer, in which each O is bonded to three Ti, with no terminal OH or open Ti. In r²SCAN+rVV10 at 250 °C, eight inhibitors reacted 3 to 26 decades more slowly on it than on our amorphous TiO₂, so a real, disordered oxide on TiN may be far more reactive."], "doubts": ["The full, ordered layer is an idealised ending."], "binding": {"value": {"quantity": "adsorption energy, which is negative where it binds. With its sign turned it's the barrier to desorption, if none lies in the way of adsorption", "eV": {"r²SCAN+rVV10": -0.79, "optB88-vdW": -0.85, "rev-vdW-DF2": -0.7, "RPBE": 0.11}, "agreement": "The slab's 3 methods with dispersion agree on the sign, and span 0.15 eV, or 19% of r²SCAN+rVV10's value. RPBE, without dispersion, has the opposite sign to r²SCAN+rVV10."}, "relaxed_poses_above_the_lowest_in_r²SCAN+rVV10_eV": "0.00 (it reacted), 0.00 (it reacted), 0.05, 0.05, 0.06, 0.07. These are the relaxations' own energies, before any search for a lower magnetic state.", "held_by": "1 hydrogen bond between its O and the face's H", "shortest_distances_Å": {"its O to the face's H": 1.72}, "states": {"the surface alone": {"bonded_neighbours_Å": {"H86": "O85 0.96", "O100": "Ti84 1.97, Ti76 1.97, Ti75 1.97"}, "bader_charges_e": {"H86": 0.61, "O100": -1.23}, "work_function_eV": 3.53, "dipole_e_Å": 1.23}, "the free molecule": {"bonded_neighbours_Å": {"C116": "H125 1.11, O117 1.20, C115 1.50", "O117": "C116 1.20"}, "bader_charges_e": {"C116": 1.07, "O117": -1.17}, "homo_lumo_gap_eV": {"r²SCAN+rVV10": 4.53}}, "the bound molecule": {"bonded_neighbours_Å": {"H86": "O85 0.99", "O100": "Ti84 1.97, Ti75 1.98, Ti76 1.98", "C116": "H125 1.11, O117 1.22, C115 1.49", "O117": "C116 1.22"}, "bader_charges_e": {"H86": 0.65, "O100": -1.24, "C116": 1.04, "O117": -1.2, "sum over the atoms from the gas": 0.02}, "work_function_eV": 3.33, "dipole_e_Å": 1.33}}, "vibrations": {"method": "r²SCAN+rVV10, harmonic, with imaginary wavenumbers written as negative", "moving_atoms": "C4H9O", "zero_point_energy_less_the_reactants_eV": 0.05, "wavenumbers_per_cm": [3194, 3089, 3075, 3052, 3017, 3016, 2997, 2979, 2912, 1734, 1515, 1495, 1492, 1436, 1417, 1403, 1386, 1329, 1305, 1250, 1144, 1131, 1050, 981, 941, 890, 870, 856, 793, 717, 652, 357, 282, 250, 208, 172, 161, 118, 67, 55, 46, 8]}, "positions_Å": "Ti75 8.54 2.99 14.24; Ti76 8.66 5.92 14.24; Ti84 6.08 4.55 14.24; O85 7.76 7.46 15.37; H86 7.77 7.31 16.34; O100 7.76 4.48 15.27; C113 9.88 2.59 18.66; C114 9.36 4.01 18.45; C115 7.85 4.04 18.28; C116 7.31 5.35 17.79; O117 7.97 6.37 17.77; H118 10.97 2.57 18.70; H119 9.55 1.92 17.86; H120 9.50 2.17 19.59; H121 9.65 4.65 19.28; H122 9.80 4.48 17.56; H123 7.32 3.80 19.21; H124 7.52 3.28 17.56; H125 6.27 5.35 17.43"}, "reactions": [{"sort": "addition of the face's O–H across its C=O bond", "equation": "O–H* + butanal → O–(butanal·H)*", "reacting_bonds": {"where_the_path's_search_began": "at an O atom bonded to three Ti, with the proton of a neighbour, an OH bonded to three Ti", "bonds_to_form": ["H94–O117", "C116–O95"], "bonds_to_break": ["O93–H94"]}, "outcome": "One saddle was found on the path. The product has a lower form, which a learned potential found and DFT relaxed, and the way to it wasn't calculated. The reaction energy is that form's.", "values": [{"quantity": "barrier, from the bound molecule to the highest saddle", "eV": {"r²SCAN+rVV10": 0.4, "optB88-vdW": 0.41, "rev-vdW-DF2": 0.38, "RPBE": 0.62}, "agreement": "The slab's 3 methods with dispersion span 0.03 eV, or 7% of r²SCAN+rVV10's value."}, {"quantity": "energy of the highest saddle, from the reactants apart", "eV": {"r²SCAN+rVV10": -0.39, "optB88-vdW": -0.44, "rev-vdW-DF2": -0.32, "RPBE": 0.72}, "agreement": "The slab's 3 methods with dispersion agree on the sign, and span 0.12 eV, or 31% of r²SCAN+rVV10's value. RPBE, without dispersion, has the opposite sign to r²SCAN+rVV10."}, {"quantity": "reaction energy with all the products on the surface, from the reactants apart", "eV": {"r²SCAN+rVV10": -0.89, "optB88-vdW": -0.85, "rev-vdW-DF2": -0.75, "RPBE": 0.38}, "agreement": "The slab's 3 methods with dispersion agree on the sign, and span 0.14 eV, or 16% of r²SCAN+rVV10's value. RPBE, without dispersion, has the opposite sign to r²SCAN+rVV10."}], "states": [{"state": "the path's start", "is": "a minimum", "energy_eV": -0.78, "lengths_Å": {"H94–O117": 1.72, "C116–O95": 2.7, "O93–H94": 0.99}, "bonded_neighbours_Å": {"O93": "H94 0.99, Ti82 2.11, Ti79 2.11, Ti83 2.12", "H94": "O93 0.99", "O95": "Ti80 1.97, Ti75 1.98, Ti83 1.99", "C116": "H125 1.11, O117 1.22, C115 1.49", "O117": "C116 1.22"}, "bader_charges_e": {"O93": -1.34, "H94": 0.65, "O95": -1.24, "C116": 1.04, "O117": -1.2, "sum over the atoms from the gas": 0.02}, "work_function_eV": 3.32, "dipole_e_Å": 1.34}, {"state": "the saddle", "is": "a saddle", "energy_eV": -0.39, "lengths_Å": {"H94–O117": 1.11, "C116–O95": 2.05, "O93–H94": 1.34}, "angles_deg": {"O93–H94–O117": 162}, "imaginary_wavenumber_per_cm": 393, "bonded_neighbours_Å": {"O93": "Ti82 2.03, Ti79 2.04, Ti83 2.06", "H94": "O117 1.11", "O95": "Ti80 2.01, Ti75 2.03, Ti83 2.04", "C116": "H125 1.09, O117 1.27, C115 1.49", "O117": "H94 1.11, C116 1.27"}, "bader_charges_e": {"O93": -1.3, "H94": 0.65, "O95": -1.22, "C116": 0.92, "O117": -1.21, "sum over the atoms from the gas": -0.02}, "work_function_eV": 3.12, "dipole_e_Å": 1.44}, {"state": "the path's end", "is": "a minimum", "energy_eV": -0.7, "lengths_Å": {"H94–O117": 0.98, "C116–O95": 1.51, "O93–H94": 1.79}, "bonded_neighbours_Å": {"O93": "Ti82 1.97, Ti79 1.98, Ti83 2.01", "H94": "O117 0.98", "O95": "C116 1.51, Ti80 2.12, Ti75 2.14, Ti83 2.14", "C116": "H125 1.10, O117 1.37, O95 1.51, C115 1.52", "O117": "H94 0.98, C116 1.37"}, "bader_charges_e": {"O93": -1.26, "H94": 0.62, "O95": -1.23, "C116": 0.99, "O117": -1.18, "sum over the atoms from the gas": -0.06}, "work_function_eV": 3.68, "dipole_e_Å": 1.15}, {"state": "the settled product", "bonded_neighbours_Å": {"O93": "Ti82 1.95, Ti79 1.97, Ti83 2.00", "H94": "O117 0.98", "O95": "C116 1.48, Ti80 2.13, Ti83 2.14, Ti75 2.16", "C116": "H125 1.09, O117 1.40, O95 1.48, C115 1.51", "O117": "H94 0.98, C116 1.40"}, "bader_charges_e": {"O93": -1.23, "H94": 0.61, "O95": -1.25, "C116": 0.95, "O117": -1.18}, "work_function_eV": 3.66, "dipole_e_Å": 1.16}], "vibrations_at_its_top": {"method": "r²SCAN+rVV10, harmonic, with imaginary wavenumbers written as negative", "moving_atoms": "C4H9O3", "zero_point_energy_less_the_reactants_eV": 0.01, "wavenumbers_per_cm": [3097, 3077, 3073, 3054, 3027, 3022, 3001, 2980, 1659, 1515, 1502, 1498, 1490, 1468, 1435, 1408, 1390, 1351, 1320, 1311, 1250, 1151, 1125, 1053, 1046, 1001, 980, 871, 846, 745, 670, 498, 465, 436, 401, 385, 374, 354, 283, 275, 218, 197, 185, 114, 86, 62, 33, -386]}, "positions_Å": {"the saddle": "Ti75 3.37 11.94 14.24; Ti79 0.83 7.46 14.29; Ti80 0.89 10.39 14.24; Ti82 3.46 5.96 14.31; Ti83 3.47 8.97 14.21; O93 2.59 7.48 15.33; H94 2.47 8.05 16.54; O95 2.59 10.43 15.33; C113 0.46 12.40 18.73; C114 0.98 11.01 18.37; C115 2.46 11.03 18.01; C116 2.91 9.82 17.26; O117 2.22 8.76 17.35; H118 -0.60 12.39 18.95; H119 0.64 13.12 17.92; H120 0.98 12.80 19.61; H121 0.81 10.32 19.20; H122 0.41 10.57 17.54; H123 3.08 11.10 18.91; H124 2.70 11.90 17.40; H125 3.95 9.75 16.95", "the settled product": "Ti75 3.39 11.96 14.23; Ti79 0.85 7.46 14.31; Ti80 0.86 10.41 14.18; Ti82 3.45 5.98 14.33; Ti83 3.49 8.93 14.24; O93 2.58 7.47 15.25; H94 0.50 9.79 16.92; O95 2.56 10.41 15.47; C113 4.58 12.57 18.87; C114 3.36 12.08 18.10; C115 3.47 10.59 17.78; C116 2.39 10.02 16.89; O117 1.12 10.41 17.34; H118 4.50 13.63 19.11; H119 5.51 12.44 18.30; H120 4.71 12.02 19.81; H121 2.46 12.25 18.70; H122 3.23 12.67 17.19; H123 3.43 10.02 18.71; H124 4.42 10.34 17.32; H125 2.45 8.93 16.88"}}, {"sort": "scission of one of its C–H bonds", "equation": "butanal → C₄H₇O* + H*, by C–H scission", "reacting_bonds": {"where_the_path's_search_began": "at a C bonded to one C, one H and one O, with the molecule's H brought to an OH bonded to three Ti, and its C to an O atom bonded to three Ti", "bonds_to_form": ["H125–O93", "C116–O95"], "bonds_to_break": ["C116–H125"]}, "outcome": "One saddle was found on the path.", "doubts": ["Some of these results are doubtful; see the notes after them."], "values": [{"quantity": "barrier, from the bound molecule to the highest saddle", "eV": {"r²SCAN+rVV10": 3.55, "optB88-vdW": 3.44, "rev-vdW-DF2": 3.3, "RPBE": 3.55}, "agreement": "The slab's 3 methods with dispersion span 0.25 eV, or 7% of r²SCAN+rVV10's value."}, {"quantity": "energy of the highest saddle, from the reactants apart", "eV": {"r²SCAN+rVV10": 2.76, "optB88-vdW": 2.59, "rev-vdW-DF2": 2.6, "RPBE": 3.66}, "agreement": "The slab's 3 methods with dispersion agree on the sign, and span 0.17 eV, or 6% of r²SCAN+rVV10's value. RPBE, without dispersion, has the same sign as r²SCAN+rVV10."}, {"quantity": "reaction energy with all the products on the surface, from the reactants apart", "eV": {"r²SCAN+rVV10": 2.11, "optB88-vdW": 1.9, "rev-vdW-DF2": 1.91, "RPBE": 2.8}, "agreement": "The slab's 3 methods with dispersion agree on the sign, and span 0.21 eV, or 10% of r²SCAN+rVV10's value. RPBE, without dispersion, has the same sign as r²SCAN+rVV10."}], "states": [{"state": "the saddle", "is": "a saddle", "energy_eV": 2.76, "lengths_Å": {"H125–O93": 1.11, "C116–O95": 1.5, "C116–H125": 1.67}, "angles_deg": {"C116–H125–O93": 153, "H125–C116–O95": 83}, "imaginary_wavenumber_per_cm": 465, "bonded_neighbours_Å": {"O93": "H94 0.97, H125 1.11, Ti83 2.27, Ti79 2.31", "O95": "C116 1.50, Ti83 2.11, Ti80 2.12, Ti75 2.14", "C116": "O117 1.25, O95 1.50, C115 1.51", "H125": "O93 1.11"}, "bader_charges_e": {"O93": -1.25, "O95": -1.22, "C116": 1.1, "H125": 0.48, "sum over the atoms from the gas": 0.52}, "moments_muB": {"cell": 0.73, "O93": 0.07, "O95": 0.03, "C116": 0.23, "H125": 0.09}, "work_function_eV": 3.62, "dipole_e_Å": 1.18, "other_bonds_since_the_reactants": "Ti82–O93 parted"}, {"state": "the path's end", "is": "a minimum", "energy_eV": 2.11, "lengths_Å": {"H125–O93": 0.99, "C116–O95": 1.36, "C116–H125": 2.73}, "bonded_neighbours_Å": {"O93": "H94 0.97, H125 0.99, Ti79 2.34", "O95": "C116 1.36, Ti80 2.19, Ti83 2.21, Ti75 2.24", "C116": "O117 1.21, O95 1.36, C115 1.50", "H125": "O93 0.99"}, "bader_charges_e": {"O93": -1.28, "O95": -1.33, "C116": 1.6, "H125": 0.64, "sum over the atoms from the gas": 1.2}, "work_function_eV": 3.08, "dipole_e_Å": 1.46, "other_bonds_since_the_reactants": "Ti82–O93 and Ti83–O93 parted"}], "notes_on_the_results": {"doubts": ["Another proposed path, which might be lower, came to nothing in DFT. It reacted in another way first."]}}], "rates": {"about": "Rates are by transition-state theory, from each named method's energies on r²SCAN+rVV10's structures, with a value for each temperature. The spread is the range of the methods' logarithms. rev-vdW-DF2 and optB88-vdW are close kin, so their agreement shows little. Gases are ideal, with their translation, rigid rotation, symmetry number and spin. Calculated vibrations are r²SCAN+rVV10's harmonic ones, of the whole molecule and of the surface's light atoms that it engages. A small imaginary one counts as real, and any under 50 cm⁻¹ is raised to that. Estimated vibrations come from a rule of ours, which turns a gas's rigid motions into soft vibrations and is fitted to calculated ones, so their prefactors are only typical ones. On 919 calculated states, most of them outside that fit, it misses the free energy's thermal part by 12% on average (about 13-fold in a rate at 280 °C), and by far more with bulky ligands, so it's shifted to match a like calculated state where there is one. Every site is taken to cover 0.2 nm², to match the calculated one, to ignore its neighbours and to trap each molecule that strikes it while it's empty. Desorption follows from that by detailed balance. “At once” marks a constant over kT/h, about 10¹³ s⁻¹, where this theory fails and no spread is given. A reaction's rate is how fast an unreacted site is converted for good, if that were its only reaction. A product can fall back until its by-product leaves, or until a further step uses it up, which is assumed to take a second. Only the time that a site spends unreacted is counted, so a rate can exceed that step's. The rate includes the wait for a molecule, so it can't exceed the collisions, and methods that all reach that limit may still differ on the barrier. Tunnelling, other conformers and a weakly bound molecule's free gliding are left out, so the spread isn't the whole error. These are single steps on an ideal face, and not rates of growth.", "celsius": [150, 250, 350, 450], "gas_pressure_Pa": 10, "log10_collisions_with_a_site_per_second": [4.5, 4.4, 4.4, 4.4], "the_whole_molecule": {"vibrations": "calculated", "entropy_of_adsorption_J_per_mol_K_at_250_C_and_1_bar": -175, "desorption": {"log10_prefactor_per_second_at_250_C": 17.3, "arrhenius_activation_energy_eV_at_250_C": {"r²SCAN+rVV10": 0.68, "rev-vdW-DF2": 0.59, "optB88-vdW": 0.74}, "log10_rate_constant_per_second": {"r²SCAN+rVV10": [9.2, 10.7, 11.8, 12.5], "rev-vdW-DF2": [10.3, 11.6, 12.5, 13.2], "optB88-vdW": [8.5, 10.2, 11.3, 12.1], "spread": [1.8, 1.4, 1.2, 1.1]}}, "log10_share_of_sites_taken_if_it_did_not_react": {"r²SCAN+rVV10": [-4.7, -6.3, -7.4, -8.2], "rev-vdW-DF2": [-5.8, -7.2, -8.2, -8.8], "optB88-vdW": [-4.0, -5.8, -7.0, -7.8], "spread": [1.8, 1.4, 1.2, 1.0]}}, "reactions": [{"equation": "O–H* + butanal → O–(butanal·H)*", "note": "By r²SCAN+rVV10 at 150 °C its product mostly falls back, so its rate rests on the assumed further step, and would be higher if that is quicker.", "vibrations": "calculated", "over_its_transition_state_from_the_bound_molecule": {"log10_prefactor_per_second_at_250_C": 11.6, "arrhenius_activation_energy_eV_at_250_C": {"r²SCAN+rVV10": 0.34, "rev-vdW-DF2": 0.32, "optB88-vdW": 0.35}, "log10_rate_constant_per_second": {"r²SCAN+rVV10": [7.5, 8.3, 8.8, 9.2], "rev-vdW-DF2": [7.8, 8.5, 9.0, 9.4], "optB88-vdW": [7.4, 8.2, 8.7, 9.1], "spread": [0.4, 0.3, 0.3, 0.3]}}, "log10_reverse_rate_constant_per_second": {"r²SCAN+rVV10": [8.9, 9.8, 10.4, 10.8], "rev-vdW-DF2": [9.8, 10.5, 11.0, 11.3], "optB88-vdW": [10.0, 10.7, 11.1, 11.4], "spread": [1.1, 0.9, 0.7, 0.6]}, "log10_rate_of_first_reaching_its_product_per_site_per_second": {"r²SCAN+rVV10": [2.8, 2.0, 1.4, 1.0], "rev-vdW-DF2": [2.0, 1.3, 0.9, 0.6], "optB88-vdW": [3.3, 2.4, 1.8, 1.3], "spread": [1.3, 1.1, 0.9, 0.7]}, "log10_rate_per_site_per_second_if_it_were_the_only_reaction": {"r²SCAN+rVV10": [-6.1, -7.8, -9.0, -9.8], "rev-vdW-DF2": [-7.9, -9.2, -10.1, -10.8], "optB88-vdW": [-6.7, -8.3, -9.3, -10.1], "spread": [1.8, 1.4, 1.1, 1.0]}}, {"equation": "butanal → C₄H₇O* + H*, by C–H scission", "note": "By r²SCAN+rVV10 at 150 °C its product mostly falls back, so its rate rests on the assumed further step, and would be higher if that is quicker.", "vibrations": "calculated and estimated", "over_its_transition_state_from_the_bound_molecule": {"log10_prefactor_per_second_at_250_C": 11.6, "log10_rate_constant_per_second": {"r²SCAN+rVV10": [-30.0, -22.1, -16.7, -12.8], "rev-vdW-DF2": [-27.0, -19.6, -14.6, -11.0], "optB88-vdW": [-28.7, -21.0, -15.8, -12.0], "spread": [3.0, 2.5, 2.1, 1.8]}}, "log10_rate_per_site_per_second_if_it_were_the_only_reaction": {"rev-vdW-DF2": [-39.5, -34.8, -31.6, -29.3], "optB88-vdW": [-39.4, -34.8, -31.6, -29.3]}}]}, "run_times": ["placing of the adsorbate's starts, by geometry alone: 6 s on 4 vCPUs (Intel Xeon).", "relaxations with a learned potential, and not DFT, 2 runs (125 atoms): 2 to 56 s each on one shared H100.", "anneals by molecular dynamics, and relaxations with a learned potential, and not DFT, 3 runs (125 atoms): 28 to 53 s each on one shared H100.", "search for poses with the learned potential PET-MAD-S 1.6.0 and D3 (125 atoms): 989 s on 16 vCPUs (AMD EPYC).", "r²SCAN+rVV10 relaxation, with the learned potential PET-MAD choosing the steps, 12 runs (112 to 125 atoms): 161 to 370 s each on 16 vCPUs (AMD EPYC, Intel Xeon).", "r²SCAN+rVV10 single point, with a search for lower electronic states, 13 runs (112 to 125 atoms): 507 to 2,464 s each on 16 vCPUs (AMD EPYC, Intel Xeon).", "r²SCAN+rVV10 relaxation of a molecule in the DFT code, with the learned potential PET-MAD choosing the steps (13 atoms): 31 s on 8 vCPUs (AMD EPYC).", "r²SCAN+rVV10 single point of a molecule in the DFT code, with a search for lower electronic states (13 atoms): 35 s on 8 vCPUs (AMD EPYC).", "search for the step's paths with the learned potential PET-MAD and D3(BJ), 2 runs (125 atoms): 3,829 to 11,608 s each on 16 vCPUs (AMD EPYC).", "r²SCAN+rVV10 search for saddles and their ends in the DFT code, with the learned potential PET-MAD choosing the steps, 2 runs (125 atoms): 4,269 to 13,530 s each on 16 vCPUs (AMD EPYC, Intel Xeon).", "rev-vdW-DF2 single point, with a search for lower electronic states, 3 runs (112 to 125 atoms): 263 to 627 s each on 16 vCPUs (AMD EPYC, Intel Xeon).", "optB88-vdW single point, with a search for lower electronic states, 3 runs (112 to 125 atoms): 258 to 528 s each on 16 vCPUs (AMD EPYC).", "RPBE single point, with a search for lower electronic states, 3 runs (112 to 125 atoms): 255 to 411 s each on 16 vCPUs (AMD EPYC).", "rev-vdW-DF2 single point of a molecule in the DFT code, with a search for lower electronic states (13 atoms): 27 s on 8 vCPUs (AMD EPYC).", "optB88-vdW single point of a molecule in the DFT code, with a search for lower electronic states (13 atoms): 20 s on 8 vCPUs (AMD EPYC).", "RPBE single point of a molecule in the DFT code, with a search for lower electronic states (13 atoms): 12 s on 8 vCPUs (AMD EPYC).", "rev-vdW-DF2 single points on 3 structures in the DFT code, with a search for lower electronic states (125 atoms): 1,693 s on 16 vCPUs (Intel Xeon).", "optB88-vdW single points on 3 structures in the DFT code, with a search for lower electronic states (125 atoms): 1,583 s on 16 vCPUs (AMD EPYC).", "RPBE single points on 3 structures in the DFT code, with a search for lower electronic states (125 atoms): 1,367 s on 16 vCPUs (AMD EPYC).", "r²SCAN+rVV10 search for saddles and their ends in the DFT code, with the learned potential PET-MAD choosing the steps (125 atoms): 9,992 s on 32 vCPUs (AMD EPYC).", "r²SCAN+rVV10 single point, with a search for lower electronic states, 3 runs (125 atoms): 327 to 599 s each on 32 vCPUs (AMD EPYC, Intel Xeon).", "rev-vdW-DF2 single points on 3 structures in the DFT code, with a search for lower electronic states (125 atoms): 1,990 s on 32 vCPUs (Intel Xeon).", "optB88-vdW single points on 3 structures in the DFT code, with a search for lower electronic states (125 atoms): 2,425 s on 32 vCPUs (Intel Xeon).", "RPBE single points on 3 structures in the DFT code, with a search for lower electronic states (125 atoms): 805 s on 32 vCPUs (AMD EPYC).", "r²SCAN+rVV10 force constants by finite differences in the DFT code, 8 runs (112 to 125 atoms): 541 to 4,983 s each on 16 vCPUs (AMD EPYC, Intel Xeon).", "r²SCAN+rVV10 force constants by finite differences in the DFT code (13 atoms): 413 s on 8 vCPUs (AMD EPYC)."]}